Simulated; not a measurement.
{"formula": "Sr5As2OSe", "space_group": "Cmc2_1", "property": "spontaneous polarisation and its reversal", "method": {"name": "r²SCAN+rVV10, by the Berry phase along a path from a relaxed non-polar structure, at 0 K", "program": "The DFT code, with our own scripts for that structure, the path, the branch and the barrier", "known_error": "In our tests on 22 ferroelectric phases, the polarisation at 0 K was typically 28% from the one measured at finite temperature and usually too high, by half or more in all five with barriers under 5 meV per atom. At worst it was 6.6 times the measured one in SrBi₂Ta₂O₉ and 3.5 times in Sn₂P₂S₆, or 1.9 and 2.3 times other published values, which we took up only after seeing those misses. No measurement tests the barrier or the field."}, "notes": ["The polarisation is the change from the reference, a non-polar structure halfway to the reversed crystal, on the one branch that the Berry phase follows over 7 points of a path from there to the crystal, which are interpolated and not relaxed. It is the charge that this route carries, and one that moves other atoms, or turns whole molecules, can give another size or the opposite sign.", "The reference was relaxed with its symmetry held, and is given with its own axes, origin and order of sites.", "The reference is the top of the path. Another route could be easier.", "The ideal field comes from the path's steepest slope of the energy against the polarisation, with the whole crystal turning over at once. Real crystals switch at far lower fields, by moving the walls between domains, if they don't break down first.", "Of three far references that were found, DFT was given only the one that a learned potential, PET-OMat, chose after relaxing each itself. No value here is the potential's.", "References were sought only in the crystal's primitive cell. An antipolar order that needs a larger cell wasn't tried, and could lie far lower, even below the crystal.", "The remaining notes are on the crystal's structure and ground state.", "The gap in r²SCAN+rVV10 is typically 20 to 30% too narrow, by our tests."], "caution": "Some of these results are doubtful; see the notes after them.", "structure": {"cell": {"a": 4.488, "b": 17.719, "c": 12.851}, "sites": [["Sr", "4a", 0, 0.0185, 0], ["Sr", "4a", 0, 0.1431, 0.2419], ["Sr", "4a", 0, 0.1611, 0.6039], ["Sr", "4a", 0, 0.2162, 0.9247], ["Sr", "4a", 0, 0.4839, 0.2305], ["As", "4a", 0, 0.3572, 0.568], ["As", "4a", 0, 0.3953, 0.9257], ["O", "4a", 0, 0.0269, 0.6698], ["Se", "4a", 0, 0.3125, 0.2622]], "relaxed_in": "r²SCAN+rVV10", "starting_structure": "a calculated one from the Alexandria database"}, "values": {"spontaneous_polarisation_μC_per_cm2": 15.0, "switching_barrier_upper_bound_meV_per_atom": 29.9, "polar_well_depth_upper_bound_meV_per_atom": 29.9, "ideal_switching_field_upper_bound_MV_per_cm": 31.6, "its_components_along_the_axes_μC_per_cm2": {"c": 15.0}, "quanta_between_branches_μC_per_cm2": {"c": 40.3}, "shifts_along_the_polarisation_Å": {"Sr1": 1.03, "Sr2": 0.93, "Sr3": 1.29, "Sr4": 1.14, "Sr5": 0.78, "As1": 1.3, "As2": 0.68, "O": 0.0, "Se": 1.19}, "reference_band_gap_eV": 1.32, "reference_energy_above_the_crystal_meV_per_atom": 29.9, "reference_structure": {"space_group": "Cmcm", "cell": {"a": 4.595, "b": 18.425, "c": 11.744}, "sites": [["Sr", "4a", 0, 0, 0], ["Sr", "4c", 0, 0.119, 0.25], ["Sr", "4c", 0, 0.4551, 0.25], ["Sr", "8f", 0, 0.1997, 0.5837], ["As", "8f", 0, 0.3823, 0.547], ["O", "4c", 0, 0.9868, 0.25], ["Se", "4c", 0, 0.2849, 0.25]]}}, "ground_state": {"method": "r²SCAN+rVV10", "program": "dft", "energy_above_hull_meV_per_atom": 86, "magnetic_order": "none"}, "notes_on_the_results": {"notes": ["The shifts of the crystal's sites run from the reference to the crystal, and are measured from the mean of the O atoms. The largest shift in any direction is 1.46 Å, of Sr.", "The path has a gap at every point that was calculated.", "The search went on to far references, which take a large shear, or a shift of over 1.2 Å for some atom or 0.56 Å as a root mean square. Their paths' values are printed only for comparison, since a real crystal may well not switch by so long a route.", "A far one, in space group C2/c, lies 114 meV per atom above the crystal. Its unrelaxed path's barrier is 165 meV per atom, and it carries 25.3 μC/cm²."]}, "run_times": {"this_property": ["r²SCAN+rVV10 relaxation, 4 runs (18 atoms): from 5 s (20 k-points, 2 steps) to 28 s (24 k-points, 8 steps) on 16 vCPUs, summing to 52 s.", "r²SCAN+rVV10 single point, 2 runs (18 atoms, 80 k-points): 7 to 29 s each on 16 vCPUs.", "r²SCAN+rVV10 single point with band energies, 4 runs (18 atoms): from 7 s to 34 s (both of those: 20 k-points, bands at 15 k-points) on 16 vCPUs, summing to 57 s.", "r²SCAN+rVV10 single point with band energies, 2 runs (18 atoms): 11 s (20 k-points, bands at 5 k-points) and 12 s (24 k-points, bands at 9 k-points) on 4 vCPUs (AMD EPYC).", "r²SCAN+rVV10 single point with Berry-phase polarisation, 16 runs (18 atoms, 108 k-points): 8 to 41 s each on 16 vCPUs, summing to 5.3 min.", "The learned potential PET-OMat, screening of polarisation-switching paths (18 atoms, 3 paths): 17 s on 4 vCPUs (AMD EPYC).", "Together these used 2.1 vCPU-hours."]}}